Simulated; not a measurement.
{"formula": "Bi2S3", "space_group": "R-3c", "property": "orbital make-up of the electronic states", "method": {"name": "r²SCAN+rVV10, with Löwdin's projections of the states", "program": "our DFT code", "known_error": "In our tests on 61 crystals, our DFT code and VASP agreed within 0.05 eV on a centre and 1 point on a share nine times in ten, but another choice of orbitals often changes a share by 10 to 60% of itself, and typically moves a centre by 0.1 eV, or by 0.3 for an early metal's d and 0.7 for a metal's p."}, "notes": ["Our DFT code projects the states on free atoms' orbitals, made orthogonal by Löwdin's method, and our own script averages over energy, so counts and shares are approximate.", "A shell's centre is the mean energy of the middle 80% of its filled states, over all its element's atoms, and its marks are the means around their 10% and 90% points. Its count includes its share of the bonds, so a formally empty shell has one too.", "Energies are from the valence-band top, and states are counted down to −17 eV. A shell may have gaps between its marks, so its centre is a mean and needn't be a level. Weight in a distant band can pull a mark far out, and the centre too.", "The shares of the highest filled and the lowest empty state are means over any states that are degenerate with them. Those within 0.3 eV can differ, since a flatter band nearby can outweigh that state.", "The rest of the states lies in shells that aren't named, such as most elements' outer s, or in no orbital, as between the atoms.", "These states are calculated without spin–orbit coupling, which would split Bi 6p.", "The remaining notes are on the crystal's structure and ground state.", "Without spin–orbit coupling, the gap in r²SCAN+rVV10 of a compound of Pb, Bi or Po can be far wider than the real one, as it is in PbTe and Bi₂Te₃.", "With spin–orbit coupling a gap in r²SCAN+rVV10 is usually too narrow, so it needn't be nearer the real one than the gap without."], "values": {"filled_shells": {"Bi 6s": {"electrons_per_atom": 2.0, "centre_eV": -10.35, "lower_mark_eV": -13.9, "upper_mark_eV": -3.1}, "Bi 6p": {"electrons_per_atom": 2.1, "centre_eV": null, "lower_mark_eV": null, "upper_mark_eV": -2.4}, "S 3p": {"electrons_per_atom": 4.7, "centre_eV": -2.57, "lower_mark_eV": -5.4, "upper_mark_eV": -0.9}}, "shares_within_0.3_eV_of_the_valence_band_top_percent": {"S 3p": 77, "Bi 6s": 18, "Bi 6p": 2, "the rest": 2}, "shares_within_0.3_eV_of_the_conduction_band_bottom_percent": {"Bi 6p": 71, "S 3p": 11, "the rest": 18}, "shares_of_the_highest_filled_state_percent": {"S 3p": 79, "Bi 6s": 20, "the rest": 1}, "shares_of_the_lowest_empty_state_percent": {"Bi 6p": 74, "S 3p": 7, "the rest": 18}}, "structure": {"cell": {"a": 7.13, "c": 18.655}, "sites": [["Bi", "12c", 0, 0, 0.1493], ["S", "18e", 0.2929, 0, 0.25]], "relaxed_in": "r²SCAN+rVV10", "starting_structure": "a calculated one from the Open Quantum Materials Database"}, "ground_state": {"method": "r²SCAN+rVV10", "program": "our DFT code", "energy_above_hull_meV_per_atom": 62, "magnetic_order": "none"}, "notes_on_the_results": {"notes": ["Part of Bi 6p lies far down, among the s bands, which pull its lower mark down to −12.6 eV, and can pull its centre too, which comes out at −4.77 eV, so neither is given as a value.", "The remaining notes are on the crystal's structure and ground state.", "The crystal lies 62 meV per atom above another structure of this formula, a measured one (COD 9003474) in space group Pnma."]}, "run_times": {"this_property": ["Our DFT code, r²SCAN+rVV10 single point with density of states (10 atoms, 5×5×5 k-mesh, 10×10×10 k-mesh for the density of states): 20 s on 16 vCPUs (AMD EPYC)."]}}